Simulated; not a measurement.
{"formula": "Cs3GaAs2", "space_group": "P2_1/c", "property": "effective masses", "method": {"name": "r²SCAN+rVV10 without spin–orbit coupling or phonons, as the bare bands' conductivity masses, averaged over each edge's carriers at 300 K", "program": "The DFT code and BoltzTraP2 26.3.1", "known_error": "We have no test on bands as narrow as its holes', whose masses depend strongly on the functional, and whose real carriers often hop as small polarons, while in our tests the electrons' masses of 12 semiconductors were 8% off HSE06's."}, "notes": ["A carrier's mass is the harmonic mean over directions.", "The distance to the next band is the least at one k-point, among the states within 0.1 eV of the edge.", "A density-of-states mass gives the effective density of states at 300 K, and can lie under the conductivity mass where a band isn't parabolic.", "Coordinates of k are in the reciprocal axes of the conventional cell.", "The remaining notes are on the crystal's structure and ground state.", "The gap in r²SCAN+rVV10 is typically 20 to 30% too narrow, by our tests."], "values": {"electron_mass_mₑ": 0.3, "electron_masses_by_direction_mₑ": {"along b": 0.26, "at 6° from the normal to the ab plane": 0.27, "at 6° from a": 0.43}, "electron_density_of_states_mass_mₑ": 0.3, "effective_density_of_conduction_states_at_300_K_per_cm3": 4e+18, "conduction_bottom_at": "Γ", "distance_to_the_next_conduction_band_eV": 0.3, "hole_mass_mₑ": 4.1, "hole_masses_by_direction_mₑ": {"along b": 2.1, "along c": 4.6, "normal to the bc plane": 27}, "hole_density_of_states_mass_mₑ": 3.7, "effective_density_of_valence_states_at_300_K_per_cm3": 1.8e+20, "valence_top_at": "zone-boundary point k = (0.5, 0, 0)", "distance_to_the_next_valence_band_eV": 0.0}, "structure": {"cell": {"a": 11.248, "b": 8.791, "c": 19.309, "beta": 98.74}, "sites": [["Cs", "4e", 0.0789, 0.0425, 0.2441], ["Cs", "4e", 0.1561, 0.5188, 0.9694], ["Cs", "4e", 0.2608, 0.0837, 0.9246], ["Cs", "4e", 0.293, 0.1249, 0.6609], ["Cs", "4e", 0.3568, 0.7369, 0.2919], ["Cs", "4e", 0.3775, 0.5705, 0.613], ["Ga", "4e", 0.0476, 0.62, 0.5557], ["Ga", "4e", 0.4622, 0.0552, 0.4237], ["As", "4e", 0.0433, 0.1573, 0.0664], ["As", "4e", 0.1072, 0.6978, 0.1407], ["As", "4e", 0.3993, 0.141, 0.309], ["As", "4e", 0.491, 0.7064, 0.9691]], "relaxed_in": "r²SCAN+rVV10", "starting_structure": "a measured one from the Crystallography Open Database"}, "ground_state": {"method": "r²SCAN+rVV10", "program": "dft", "energy_above_hull_meV_per_atom": 0, "magnetic_order": "none"}, "run_times": {"this_property": ["r²SCAN+rVV10 single point with band energies, 6 runs (48 atoms, 9 k-points): from 42 s (bands at 13 k-points) to 14 min (bands at 320 k-points) on 16 vCPUs (Intel Xeon), summing to 35 min.", "BoltzTraP2, band interpolation and Boltzmann transport (48 atoms, 12 bands, 260 irreducible k-points): 8 s on 4 vCPUs (AMD EPYC).", "Together these used 9.4 vCPU-hours."]}}